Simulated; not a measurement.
{"material": "RuAl(110) on NbB(111) (CrB structure)", "family": "metal films on borides", "design": {"metal": "RuAl(110)", "substrate": "NbB(111)"}, "interface": "RuAl(110) on NbB(111) (CrB structure)", "metal_structure": "caesium chloride", "model": "A clean film on a clean face, at 0 K. It is strained to a common cell with at least six of its atoms to a layer, and never to a smaller one or a multiple of that, even where the two lattices match, so it usually meets the face at many different sites. The work of adhesion is the work to part them, or twice the metal's surface energy if that is less. The contact angle follows from it by the Young–Dupré equation.", "method": "r²SCAN+rVV10 with PAW at 450 eV, in the DFT code. The learned potential PET-MAD searched for the face's reconstruction and the film's placing, and DFT relaxed the lowest that it found, with the ceramic's lower half held and the film's outer layers rigid. There is no dipole correction. Each material's crystal and surface energy, and an insulator's band edges, were calculated once beforehand, and aren't among this design's timed runs.", "check_against_measurements": {"summary": "The work of adhesion was compared with published wetting, mostly read at second hand (Samsonov 1973, Passerone 2006 and 2007, and others). Nearly all is of liquid drops, whose works were divided by 0.78, the median ratio of the liquids' measured tensions to the calculated surface energies. On 18 pairs, changes were 1.21 J/m² off, against 1.36 for predicting none. All 18 were calculated to wet fully, though 13 were measured at over 90°, perhaps on oxidised faces. Each value is then twice the metal's surface energy, whatever the substrate. With one disputed pair, Cu on TiB₂, the method is no better than predicting no change. The height is unchecked. Those pairs are all on TiB₂, ZrB₂ and HfB₂, so the other borides are unchecked, as are films of Sb, Bi and compounds.", "properties": {"work of adhesion": {"bar": "missed, with an error in a change of 1.21 J/m² where at most 0.45 was allowed, and 55% of signs right where 80% were needed", "least_change_taken_as_resolved": "1.3 J/m²"}}}, "warnings": ["The film is perfectly ordered, and none of its elements is let gather at a face. Its contact angle is only formal."], "work_of_adhesion_J_per_m2": 4.3, "work_to_part_J_per_m2": 4.3, "work_to_part_before_sides_relax_J_per_m2": 4.97, "work_to_part_by_PET_MAD_J_per_m2": 4.05, "given_back_as_sides_relax_J_per_m2": {"film": 0.48, "ceramic": 0.2}, "contact_angle_degrees": 54, "metal_surface_energy_J_per_m2": 2.7, "ceramic_surface_energy_mean_of_both_faces_J_per_m2": 3.44, "first_layer_above_highest_ceramic_atom_angstrom": 1.82, "first_layer_to_nearest_ceramic_atom": {"Al–B": {"least_angstrom": 2.25, "mean_angstrom": 2.58, "film_atoms": 5, "film_atoms_near_the_least": 3, "near_means_within_angstrom": 0.35}, "Al–Nb": {"least_angstrom": 2.71, "mean_angstrom": 2.77, "film_atoms": 5, "film_atoms_near_the_least": 5, "near_means_within_angstrom": 0.35}, "Ru–B": {"least_angstrom": 2.21, "mean_angstrom": 2.5, "film_atoms": 5, "film_atoms_near_the_least": 4, "near_means_within_angstrom": 0.35}, "Ru–Nb": {"least_angstrom": 2.43, "mean_angstrom": 2.59, "film_atoms": 5, "film_atoms_near_the_least": 4, "near_means_within_angstrom": 0.35}}, "in_the_top_angstrom_of_a_cell_of_the_bare_face": "2 B and 2 Nb", "area_angstrom2": 61.8, "film_principal_strains": [0.0556, -0.0659], "angle_as_laid_between_film_shortest_in_plane_bond_and_face_shortest_repeat_degrees": 19.7, "k_mesh": [4, 3, 1], "crystals": ["NbB is indexed in Cmcm, with a = 3.293 Å, b = 8.729 Å, c = 3.163 Å, as DFT relaxed it. It started from the Crystallography Open Database's entry 1511254, which PET-MAD relaxed first.", "RuAl is indexed in Pm-3m, with a = 2.977 Å, as DFT relaxed it. It started from the Crystallography Open Database's entry 1527371, which PET-MAD relaxed first."], "structure_relaxed_by_PET_MAD": {"cell_angstrom": [[-5.827, -4.416, 0.0], [2.34, -8.831, 0.0], [0.0, 0.0, 26.677]], "elements": ["B", "B", "B", "Nb", "Nb", "Nb", "Nb", "Nb", "Nb", "B", "B", "B", "B", "B", "B", "Nb", "Nb", "Nb", "Nb", "Nb", "Nb", "B", "B", "B", "B", "B", "B", "Nb", "Nb", "Nb", "Nb", "Nb", "Nb", "B", "B", "B", "B", "B", "B", "Nb", "Nb", "Nb", "Nb", "Nb", "Nb", "B", "B", "B", "Al", "Al", "Al", "Al", "Al", "Ru", "Ru", "Ru", "Ru", "Ru", "Al", "Al", "Al", "Al", "Al", "Ru", "Ru", "Ru", "Ru", "Ru", "Al", "Al", "Al", "Al", "Al", "Ru", "Ru", "Ru", "Ru", "Ru", "Al", "Al", "Al", "Al", "Al", "Ru", "Ru", "Ru", "Ru", "Ru"], "positions_angstrom": [[0.075, -0.478, 5.5], [-2.25, -9.309, 5.5], [-1.087, -4.894, 5.5], [-2.317, -6.939, 5.596], [-1.155, -2.523, 5.596], [-3.479, -11.354, 5.596], [-4.621, -8.679, 6.088], [-3.458, -4.263, 6.088], [0.044, -8.679, 6.088], [-4.763, -6.29, 6.096], [-1.26, -10.705, 6.096], [-0.098, -6.29, 6.096], [0.095, -2.763, 7.583], [-2.23, -11.595, 7.583], [-1.067, -7.179, 7.583], [-0.025, -0.367, 7.799], [-2.349, -9.198, 7.799], [-1.187, -4.783, 7.799], [-3.477, -6.543, 8.24], [-2.315, -2.128, 8.24], [1.188, -6.543, 8.24], [1.059, -4.148, 8.431], [-3.606, -4.148, 8.431], [-0.103, -8.564, 8.431], [-4.56, -5.045, 9.833], [-1.067, -9.463, 9.852], [0.108, -5.046, 9.831], [-0.021, -2.655, 10.014], [-2.348, -11.486, 10.004], [-1.184, -7.073, 10.012], [-3.467, -8.809, 10.5], [-2.307, -4.41, 10.478], [1.182, -8.831, 10.452], [-3.618, -6.418, 10.657], [-2.467, -2.017, 10.641], [1.058, -6.429, 10.641], [-4.566, -7.318, 12.078], [-3.39, -2.921, 12.018], [0.106, -7.35, 12.065], [-4.701, -4.958, 12.251], [-1.198, -9.369, 12.291], [0.027, -4.98, 12.227], [-2.275, -6.667, 12.625], [-1.156, -2.33, 12.573], [-3.467, -11.166, 12.561], [-3.592, -8.625, 12.928], [-2.431, -4.285, 12.857], [1.101, -8.743, 12.762], [-6.356, -5.16, 14.807], [-6.682, -9.63, 14.848], [-6.837, -14.119, 15.006], [-9.391, -9.69, 14.825], [-3.878, -9.726, 14.879], [-4.805, -3.03, 14.802], [-5.03, -7.415, 14.356], [-5.466, -11.862, 14.384], [-7.949, -7.452, 14.805], [-8.18, -12.037, 14.876], [-3.958, -11.888, 16.859], [-6.496, -7.472, 16.868], [-6.721, -11.904, 16.932], [-9.307, -7.482, 16.998], [-3.756, -7.489, 16.937], [-5.001, -5.279, 16.915], [-5.251, -9.684, 16.918], [-7.766, -5.257, 16.955], [-8.038, -9.721, 16.939], [-8.282, -14.131, 17.0], [-6.403, -5.277, 19.072], [-6.632, -9.692, 19.072], [-6.862, -14.108, 19.072], [-9.431, -9.692, 19.072], [-3.833, -9.692, 19.072], [-4.889, -3.069, 19.072], [-5.118, -7.484, 19.072], [-5.347, -11.9, 19.072], [-7.917, -7.484, 19.072], [-8.146, -11.9, 19.072], [-3.948, -11.9, 21.177], [-6.518, -7.484, 21.177], [-6.747, -11.9, 21.177], [-9.317, -7.484, 21.177], [-3.719, -7.484, 21.177], [-5.003, -5.277, 21.177], [-5.233, -9.692, 21.177], [-7.802, -5.277, 21.177], [-8.032, -9.692, 21.177], [-8.261, -14.108, 21.177]]}, "structure_relaxed_by_DFT": {"cell_angstrom": [[-5.827, -4.416, 0.0], [2.34, -8.831, 0.0], [0.0, 0.0, 26.677]], "elements": ["B", "B", "B", "Nb", "Nb", "Nb", "Nb", "Nb", "Nb", "B", "B", "B", "B", "B", "B", "Nb", "Nb", "Nb", "Nb", "Nb", "Nb", "B", "B", "B", "B", "B", "B", "Nb", "Nb", "Nb", "Nb", "Nb", "Nb", "B", "B", "B", "B", "B", "B", "Nb", "Nb", "Nb", "Nb", "Nb", "Nb", "B", "B", "B", "Al", "Al", "Al", "Al", "Al", "Ru", "Ru", "Ru", "Ru", "Ru", "Al", "Al", "Al", "Al", "Al", "Ru", "Ru", "Ru", "Ru", "Ru", "Al", "Al", "Al", "Al", "Al", "Ru", "Ru", "Ru", "Ru", "Ru", "Al", "Al", "Al", "Al", "Al", "Ru", "Ru", "Ru", "Ru", "Ru"], "positions_angstrom": [[0.075, -0.478, 5.5], [-2.25, -9.309, 5.5], [-1.087, -4.894, 5.5], [-2.317, -6.939, 5.596], [-1.155, -2.523, 5.596], [-3.479, -11.354, 5.596], [-4.621, -8.679, 6.088], [-3.458, -4.263, 6.088], [0.044, -8.679, 6.088], [-4.763, -6.29, 6.096], [-1.26, -10.705, 6.096], [-0.098, -6.29, 6.096], [0.095, -2.763, 7.583], [-2.23, -11.595, 7.583], [-1.067, -7.179, 7.583], [-0.025, -0.367, 7.799], [-2.349, -9.198, 7.799], [-1.187, -4.783, 7.799], [-3.477, -6.543, 8.24], [-2.315, -2.128, 8.24], [1.188, -6.543, 8.24], [1.059, -4.148, 8.431], [-3.606, -4.148, 8.431], [-0.103, -8.564, 8.431], [-4.561, -5.035, 9.821], [-1.067, -9.458, 9.842], [0.101, -5.036, 9.818], [-0.019, -2.645, 9.996], [-2.351, -11.482, 9.99], [-1.185, -7.069, 10.005], [-3.469, -8.798, 10.471], [-2.312, -4.389, 10.447], [1.177, -8.813, 10.437], [-3.624, -6.403, 10.636], [-2.465, -2.002, 10.625], [1.052, -6.415, 10.617], [-4.557, -7.308, 12.045], [-3.39, -2.919, 12.018], [0.093, -7.34, 12.046], [-4.704, -4.937, 12.229], [-1.189, -9.376, 12.297], [0.027, -4.947, 12.209], [-2.273, -6.658, 12.595], [-1.134, -2.314, 12.547], [-3.471, -11.138, 12.538], [-3.601, -8.598, 12.902], [-2.421, -4.294, 12.826], [1.099, -8.724, 12.748], [-6.368, -5.118, 14.773], [-6.7, -9.574, 14.814], [-6.858, -14.065, 14.99], [-9.405, -9.662, 14.782], [-3.917, -9.693, 14.841], [-4.81, -2.98, 14.723], [-5.043, -7.376, 14.335], [-5.486, -11.819, 14.345], [-7.984, -7.386, 14.748], [-8.194, -11.978, 14.852], [-3.975, -11.865, 16.805], [-6.508, -7.45, 16.813], [-6.731, -11.89, 16.899], [-9.327, -7.453, 16.947], [-3.784, -7.462, 16.895], [-5.014, -5.232, 16.862], [-5.269, -9.673, 16.876], [-7.778, -5.25, 16.905], [-8.056, -9.703, 16.878], [-8.309, -14.1, 16.93], [-6.418, -5.266, 19.0], [-6.648, -9.682, 19.0], [-6.877, -14.098, 19.0], [-9.447, -9.682, 19.0], [-3.849, -9.682, 19.0], [-4.904, -3.059, 19.0], [-5.134, -7.474, 19.0], [-5.363, -11.89, 19.0], [-7.932, -7.474, 19.0], [-8.162, -11.89, 19.0], [-3.963, -11.89, 21.105], [-6.533, -7.474, 21.105], [-6.762, -11.89, 21.105], [-9.332, -7.474, 21.105], [-3.734, -7.474, 21.105], [-5.019, -5.266, 21.105], [-5.248, -9.682, 21.105], [-7.818, -5.266, 21.105], [-8.047, -9.682, 21.105], [-8.276, -14.098, 21.105]]}, "run_times": ["search of a film's placings with PET-MAD (88 atoms): 77 s on 16 vCPUs (Intel Xeon).", "r²SCAN+rVV10 relaxation of a slab, 5 runs (40 to 88 atoms): 63 to 182 s each on 16 vCPUs (AMD EPYC, Intel Xeon)."]}